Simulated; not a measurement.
{"formula": "SnS", "space_group": "Cmcm", "property": "infrared spectrum", "method": {"name": "r²SCAN+rVV10, from the harmonic vibrations at Γ and the Born charges, with the response to a field in r²SCAN", "program": "dft", "known_error": "In our tests of r²SCAN on 200 measured infrared and Raman lines of 41 crystals, half of the frequencies were within 1.6% and nine in ten within 7%, soft ones worst, but no intensity was compared with a measurement."}, "notes": ["By symmetry, the optical modes are 2Ag + 2B1g + 2B3g, seen in Raman spectra alone; and B1u + B2u + B3u, seen in infrared spectra alone.", "The lines are at their harmonic, transverse frequencies, and a negative one is imaginary. Stability away from Γ wasn't calculated. Intensities are areas, averaged over directions and for a mole of the formula as it's written. A relative one has the largest as 100, and is null where symmetry forbids the line. Brackets give the direction of the field that is absorbed. Only the main shares of the kinetic energy are given. A line with no motion named may still stretch bonds.", "The values leave out spin–orbit coupling."], "caution": "Some of these results are doubtful; see the notes after them.", "structure": {"cell": {"a": 3.718, "b": 11.409, "c": 5.657}, "sites": [["Sn", "4c", 0, 0.1469, 0.25], ["S", "4c", 0, 0.8034, 0.25]], "relaxed_in": "r²SCAN+rVV10", "starting_structure": "a calculated one from the Materials Project"}, "values": {"infrared_active_lines": 3, "strongest_line_cm-1": null, "as_calculated_for_the_unstable_structure": {"strongest_line_cm-1": null, "its_intensity_km_per_mol": null, "total_intensity_km_per_mol": 1067, "highest_polar_longitudinal_frequency_cm-1": 314, "lines": [{"frequency_cm-1": -50, "symmetry": "B1u (∥ c)", "relative_intensity": 100, "raman_active": false, "kinetic_energy": "S 79%, Sn 21%", "motion": "stretches Sn–S"}, {"frequency_cm-1": 41, "symmetry": "B3g", "relative_intensity": null, "raman_active": true, "kinetic_energy": "Sn 100%"}, {"frequency_cm-1": 46, "symmetry": "B1g", "relative_intensity": null, "raman_active": true, "kinetic_energy": "Sn 82%, S 18%"}, {"frequency_cm-1": 81, "symmetry": "Ag", "relative_intensity": null, "raman_active": true, "kinetic_energy": "Sn 79%, S 21%"}, {"frequency_cm-1": 209, "symmetry": "B3u (∥ a)", "relative_intensity": 34, "raman_active": false, "kinetic_energy": "S 79%, Sn 21%"}, {"frequency_cm-1": 217, "symmetry": "B1g", "relative_intensity": null, "raman_active": true, "kinetic_energy": "S 82%, Sn 18%"}, {"frequency_cm-1": 232, "symmetry": "B3g", "relative_intensity": null, "raman_active": true, "kinetic_energy": "S 100%", "motion": "stretches Sn–S"}, {"frequency_cm-1": 280, "symmetry": "Ag", "relative_intensity": null, "raman_active": true, "kinetic_energy": "S 79%, Sn 21%"}, {"frequency_cm-1": 294, "symmetry": "B2u (∥ b)", "relative_intensity": 10, "raman_active": false, "kinetic_energy": "S 79%, Sn 21%"}]}}, "ground_state": {"method": "r²SCAN+rVV10", "program": "dft", "energy_above_hull_meV_per_atom": 112, "magnetic_order": "none"}, "notes_on_the_results": {"notes": ["The mode at 50i cm⁻¹ would give the strongest line if its frequency were real. No line or strength counts as a value, since the structure is unstable.", "The Born charges, as means over directions and each element's atoms, are 2.77 for Sn and −2.77 for S.", "An imaginary frequency means that in r²SCAN+rVV10 the crystal would distort along that vibration. Moving the atoms along the vibration at 50i cm⁻¹ would lower the space group to Cmc2_1.", "The remaining notes are on the crystal's structure and ground state.", "The crystal lies 112 meV per atom above another structure of this formula, a measured one (COD 8104281) in space group Pnma.", "At its size, the gap in r²SCAN+rVV10 is typically 20 to 40% too narrow, by our tests, and can be under half the real one."]}, "run_times": {"this_property": ["r²SCAN+rVV10 finite-difference Γ-point phonons with their ground state (4 atoms, 192 k-points): 12 s on 16 vCPUs (AMD EPYC).", "r²SCAN DFPT permittivity and Born charges with their ground state (4 atoms, 192 k-points, further k-points of its own for the field's response): 78 s on 4 vCPUs (Intel Xeon).", "Together these used 8.4 vCPU-minutes."]}}